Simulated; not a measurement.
{"formula": "C10H8BrN3O2", "space_group": "P-1", "property": "effective masses", "method": {"name": "r²SCAN+rVV10 without spin–orbit coupling or phonons, as the bare bands' conductivity masses, averaged over each edge's carriers at 300 K", "program": "The DFT code and BoltzTraP2 26.3.1"}, "notes": ["A carrier's mass is the harmonic mean over directions.", "The distance to the next band is the least at one k-point, among the states within 0.1 eV of the edge.", "Values are capped at 50 mₑ. A heavier mass is only rough, and the interpolation's noise can make it far too light.", "Coordinates of k are in the reciprocal axes of the conventional cell.", "The remaining notes are on the crystal's structure and ground state.", "In a crystal of molecules, the gap in r²SCAN+rVV10 was typically 35 to 45% narrower than by G₀W₀ in our tests."], "caution": "Some of these results are doubtful; see the notes after them.", "structure": {"cell": {"a": 6.737, "b": 6.89, "c": 11.146, "alpha": 107.37, "beta": 94.34, "gamma": 91.09}, "sites": [["C", "2i", 0.0038, 0.1865, 0.417], ["C", "2i", 0.0159, 0.0287, 0.3063], ["C", "2i", 0.1762, 0.2785, 0.49], ["C", "2i", 0.1902, 0.5233, 0.2566], ["C", "2i", 0.2027, 0.9665, 0.2697], ["C", "2i", 0.2157, 0.5982, 0.1472], ["C", "2i", 0.2499, 0.8199, 0.0401], ["C", "2i", 0.2673, 0.6211, 0.9656], ["C", "2i", 0.3621, 0.2125, 0.4526], ["C", "2i", 0.3768, 0.056, 0.3416], ["H", "2i", 0.1164, 0.0457, 0.7516], ["H", "2i", 0.1416, 0.7626, 0.5546], ["H", "2i", 0.123, 0.6373, 0.3305], ["H", "2i", 0.0971, 0.3835, 0.2281], ["H", "2i", 0.1682, 0.401, 0.5768], ["H", "2i", 0.3346, 0.4876, 0.2947], ["H", "2i", 0.4802, 0.9975, 0.6899], ["H", "2i", 0.5042, 0.7164, 0.4894], ["O", "2i", 0.3207, 0.6779, 0.7793], ["O", "2i", 0.329, 0.3677, 0.7902], ["N", "2i", 0.2176, 0.8025, 0.1563], ["N", "2i", 0.2455, 0.4874, 0.0326], ["N", "2i", 0.3077, 0.5517, 0.8377], ["Br", "2i", 0.2564, 0.072, 0.0135]], "relaxed_in": "r²SCAN+rVV10", "starting_structure": "a measured one from the Crystallography Open Database"}, "values": {"electron_mass_mₑ": 8.9, "electron_masses_by_direction_mₑ": {"at 9° from [1−10]": 3.3, "at 11° from [110]": 32, "normal to the ab plane": "over 50"}, "electron_density_of_states_mass_mₑ": 11, "effective_density_of_conduction_states_at_300_K_per_cm3": 8.9e+20, "conduction_bottom_at": "near k = (0.38, 0.4, −0.33)", "distance_to_the_next_conduction_band_eV": 0.01, "hole_mass_mₑ": 6.0, "hole_masses_by_direction_mₑ": {"along [110]": 3.5, "along [1−10]": 4.7, "normal to the ab plane": "over 50"}, "hole_density_of_states_mass_mₑ": 8.9, "effective_density_of_valence_states_at_300_K_per_cm3": 6.6e+20, "valence_top_at": "near k = (0.02, −0.26, 0.61)", "distance_to_the_next_valence_band_eV": 0.0}, "ground_state": {"method": "r²SCAN+rVV10", "program": "dft", "energy_above_hull_meV_per_atom": 411, "magnetic_order": "none"}, "notes_on_the_results": {"notes": ["Electrons, whose edge lies at a point near k = (0.38, 0.4, −0.33): 3.32 mₑ at 9° from [1−10], 31.8 at 11° from [110] and 280 normal to the ab plane, with a harmonic mean of 8.91. Their density-of-states mass, with all bands and valleys, is 10.8 mₑ. At the edge's own wavevector, the next band lies 0.13 eV higher. Among the states within 0.1 eV of the edge, that vertical distance falls to about 0.01 eV.", "Holes, whose edge lies at a point near k = (0.02, −0.26, 0.61): 3.53 mₑ along [110], 4.66 along [1−10] and 440 normal to the ab plane, with a harmonic mean of 6.00. Their density-of-states mass, with all bands and valleys, is 8.86 mₑ. At the edge's own wavevector, the next band lies 0.28 eV lower. Among the states within 0.1 eV of the edge, that vertical distance falls to zero.", "HSE06 puts the conduction bottom at zone-boundary point k = (0.5, 0.5, −0.5), so the electrons' masses may differ from these.", "The remaining notes are on the crystal's structure and ground state.", "Its volume ends 5% smaller than in the measured structure from which it began. The calculation leaves out thermal and zero-point expansion."], "on_the_method": {"known_error": "We have no test on crystals of molecules or on bands as narrow as its electrons' and holes', whose masses depend strongly on the functional, and whose real carriers often hop as small polarons."}}, "run_times": {"this_property": ["r²SCAN+rVV10 single point with band energies, 6 runs (48 atoms, 24 k-points): from 8 s (bands at 2 k-points) to 42 s (bands at 320 k-points) on 16 vCPUs, summing to 2.7 min.", "BoltzTraP2, band interpolation and Boltzmann transport (48 atoms, 4 bands, 567 irreducible k-points): 6 s on 4 vCPUs (Intel Xeon).", "Together these used 44 vCPU-minutes."]}}